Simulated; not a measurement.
{"formula": "Sr5Mn3O12F", "space_group": "P6_3/m", "property": "band gap and magnetic moments under pressure", "method": {"name": "r²SCAN+U (U = 1.7 eV on Mn), from cells of slightly less and more volume with the shape and atoms relaxed, at 0 K", "program": "dft", "known_error": "In our tests of r²SCAN on nine mostly stiff crystals without moments, the gap's dE/d ln V was on average 1.0 eV from the measured one and its dE/dP 7 meV per GPa, though a soft crystal's error per GPa can be many times that, and those tests say nothing of a magnet's slopes."}, "notes": ["The remaining notes are on the crystal's structure and ground state.", "In our tests on oxides, the gap in r²SCAN with a U missed measured ones by 0.5 eV on average, and was about as often too wide as too narrow.", "r²SCAN+U can choose the wrong magnetic order, or give one to a crystal that really has none."], "caution": "Some of these results are doubtful; see the notes after them.", "structure": {"cell": {"a": 9.925, "c": 7.433}, "sites": [["Sr", "4f", "1/3", "2/3", 0.0017], ["Sr", "6h", 0.2508, 0.011, 0.25], ["Mn", "6h", 0.0304, 0.6321, 0.25], ["O", "6h", 0.126, 0.5307, 0.25], ["O", "6h", 0.482, 0.3169, 0.25], ["O", "12i", 0.0934, 0.7506, 0.0695], ["F", "2a", 0, 0, 0.25]], "relaxed_in": "r²SCAN+U (U = 1.7 eV on Mn)", "starting_structure": "a guess, made by putting other elements into another crystal's structure, and relaxing or resizing it with learned potentials"}, "values": {"gap_slope_with_pressure_meV_per_GPa": 6.4, "gap_slope_with_log_volume_eV": -0.5, "least_direct_gap_slope_with_log_volume_eV": -0.48, "log_moment_slope_with_log_volume": 0.13, "hydrostatic_bulk_modulus_GPa": 77.3}, "ground_state": {"method": "r²SCAN+U", "program": "dft", "energy_above_hull_meV_per_atom": 4, "band_gap_eV": 2.13, "magnetic_order": "ferromagnetic", "kind_of_order_is_decided_in_this_method": false}, "notes_on_the_results": {"notes": ["With 2% less and more volume (steps of 0.02 in ln V), and the shape and atoms relaxed, in the same magnetic order, the pressure changes by +1.63 and −1.47 GPa, which is a bulk modulus of 77.3 GPa. Each 1% of volume changes a by 0.37% and c by 0.27%.", "The r²SCAN+U gap changes by +9 meV when squeezed and by −10 meV when stretched, so dE/d ln V is −0.50 eV and dE/dP is 6.4 meV per GPa.", "The gap stays direct, so the least direct gap has nearly the same slope.", "The integral of the spin density's size, which is 0.33 μB per atom, changes by −0.26% when squeezed and by +0.25% when stretched, so d ln m/d ln V is 0.13. The net moment doesn't change.", "A slope of under 1 eV in the volume is within the method's error, so even its sign is unsure.", "The remaining notes are on the crystal's structure and ground state.", "The magnetic order is undecided, since the lowest states are too close to rank with confidence.", "The gap depends on the order: in r²SCAN+U and on the same k-points, another state, with opposed spins and no net moment, has a gap that is 0.07 eV wider."]}, "run_times": {"this_property": ["r²SCAN+U relaxation in a fixed cell, 5 runs (42 atoms, 80 k-points, spin-polarised): from 34 s (1 step) to 89 s (5 steps) on 16 vCPUs (AMD EPYC), summing to 4.8 min.", "r²SCAN+U single point with band energies, 3 runs (42 atoms, 80 k-points, spin-polarised): from 50 s (bands at 25 k-points) to 58 s (bands at 26 k-points) on 16 vCPUs (AMD EPYC), summing to 2.6 min.", "Together these used 2.0 vCPU-hours."]}}